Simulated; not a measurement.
{"formula": "Ti5In2Ga", "space_group": "I4/mmm", "property": "magnetic ground state among collinear orders", "method": {"name": "r²SCAN", "program": "dft", "known_error": "On metals with no moment on V to Ni or in an f shell in our tests, it told rightly whether a magnet has a net moment or is an antiferromagnet in 4 of 7, gave moments to 7 of 18 that have no magnetic order, and made weak magnets' moments several times too large. Its competing phases and elements may have used any of our builds. Put on one zero, their energies agreed within 0.13 meV per atom in nine of ten, but about one magnetic run in fifty ended in another state."}, "notes": ["The moments are spins alone, and a site's is that within a sphere whose radius is about 0.4 of its atom's shortest bond.", "A label such as Ti1 counts that element's sites, in the structure's order.", "r²SCAN can give a metal moments that are too large, or that the real one lacks, and can choose the wrong order."], "caution": "Some of these results are doubtful; see the notes after them.", "values": {"magnetic_order": "antiferromagnetic", "kind_of_order_is_decided_in_this_method": false, "net_moment_μB_per_formula_unit": 0.0, "site_moments_μB": {"Ti1": [0.58, -0.58], "Ti2": [0.57, -0.57]}, "list_of_orders": [{"order": "the ground state's order (spins opposed in all of the Ti1–Ti2 pairs at 2.85 Å, none of the Ti2–Ti2 pairs at 2.89 Å and all at 4.53 Å)", "energy_meV_per_magnetic_atom": -4.2}, {"order": "spins opposed in all of the Ti1–Ti2 pairs at 2.85 Å, none of the Ti2–Ti2 pairs at 2.89 Å and none at 4.53 Å", "energy_meV_per_magnetic_atom": 0}, {"order": "spins opposed in half of the Ti2–Ti2 pairs at 2.89 Å and none at 4.53 Å (0.6 μB on only 4/5 of the Ti)", "energy_meV_per_magnetic_atom": 3.9}]}, "structure": {"cell": {"a": 4.092, "c": 17.007}, "sites": [["Ti", "2a", 0, 0, 0], ["Ti", "8g", 0, 0.5, 0.1168], ["In", "4e", 0, 0, 0.2492], ["Ga", "2b", 0, 0, 0.5]], "relaxed_in": "r²SCAN", "starting_structure": "a calculated one from the Alexandria database"}, "ground_state": {"method": "r²SCAN", "program": "dft", "energy_above_hull_meV_per_atom": 35}, "notes_on_the_results": {"notes": ["By their coarse meshes of k-points, the list's energies can be several meV off.", "The magnetic order is undecided, since the lowest states are too close to rank with confidence. One of them has a net moment of 1.8 μB per formula unit, and the values are for another. Spins are opposed in all of the Ti1–Ti2 pairs at 2.85 Å and in none of the Ti2–Ti2 pairs at 2.89 Å. The spins form alternating (001) layers, 2.0 to 4.5 Å apart.", "This is the lowest state found from 15 collinear starts. The list's distances and energies, per Ti, are from rougher runs with fewer k-points, on the structure relaxed from parallel spins. With the full k-points, and relaxed only where that promised a gain, this state lies 3.2 meV per Ti below the state that parallel spins led to. Relaxing this order promised next to no gain, so its structure is the one to which the parallel start relaxed. Some spins of a parallel start turned over by themselves, so there is no relaxed parallel state to compare with. The list leaves out further states, from +4.3 up."]}}